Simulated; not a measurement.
{"formula": "Y6MgAg5", "space_group": "Immm", "property": "electric field gradients and quadrupole couplings", "method": {"name": "r²SCAN", "program": "dft", "known_error": "In our tests on 74 crystals, 83 quadrupole couplings of various elements lay typically 10% from the measured ones, and within 25% four times in five, though small ones can be far off."}, "notes": ["The gradients are for atoms at rest. Vzz is the tensor's principal value of largest size. A coupling is the size of eQVzz/h, for the isotope's tabulated quadrupole moment Q (Stone, IAEA, INDC(NDS)-0833, 2021). A site's number counts its element's sites in the structure's order."], "caution": "Some of these results are doubtful; see the notes after them.", "values": {"sites": {"Y1": {"Vzz_1e21_V_per_m2": -1.27, "asymmetry": 0.21}, "Y2": {"Vzz_1e21_V_per_m2": 0.94, "asymmetry": 0.09}, "Mg": {"Vzz_1e21_V_per_m2": -0.31, "asymmetry": 0.33, "Vzz_axis": "along c", "isotope": "25Mg", "quadrupole_coupling_size_MHz": 1.5, "highest_NQR_line_MHz": 0.441}, "Ag1": {"Vzz_1e21_V_per_m2": -3.41, "asymmetry": 0.71}, "Ag2": {"Vzz_1e21_V_per_m2": -2.55, "asymmetry": 0.89}, "Ag3": {"Vzz_1e21_V_per_m2": 0.92, "asymmetry": 0.07}}}, "structure": {"cell": {"a": 5.157, "b": 7.307, "c": 15.5}, "sites": [["Y", "4g", 0, 0.2602, 0], ["Y", "8l", 0, 0.2459, 0.3294], ["Mg", "2b", 0, 0.5, 0.5], ["Ag", "2c", 0.5, 0.5, 0], ["Ag", "4i", 0, 0, 0.1551], ["Ag", "4j", 0.5, 0, 0.3332]], "relaxed_in": "r²SCAN", "starting_structure": "a calculated one from the Alexandria database"}, "ground_state": {"method": "r²SCAN", "program": "dft", "energy_above_hull_meV_per_atom": 10, "magnetic_order": "none"}, "notes_on_the_results": {"notes": ["At Y1, Y2, Ag1, Ag2 and Ag3, a coarser mesh of k-points may change the gradient by up to a quarter, or by 0.04 × 10²¹ V/m² where it is small.", "Where the asymmetry is near 1, Vzz's sign and axis say little."]}, "run_times": {"this_property": ["r²SCAN single point with electric field gradients, 2 runs (12 atoms): 10 s (320 k-points) and 14 s (648 k-points) on 16 vCPUs (AMD EPYC)."]}}